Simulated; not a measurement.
{"property": "core-level binding energies and their shifts (XPS)", "surface": "bare Cu(111)", "species": "Al(OMe)3 (trimethoxoaluminium), adsorbed whole. Its Al is bonded to 1 Cu of the surface; 2 of its O are each bonded to 1 Cu of the surface.", "structure_from": "r²SCAN+rVV10 in our DFT code relaxed it, after a search with a learned potential. It's the lowest structure found in which the adsorbate stays whole, and its reactions, which may lead lower, weren't searched for. In that functional it lies at -1.81 eV from the clean slab and the free adsorbate.", "series": ["Core levels after adsorption of compounds of Al on bare Cu(111), changing the ligands", "Core levels after adsorption of the compounds M(OMe)3 on bare Cu(111), changing the central atom M", "Core levels after adsorption of Al(OMe)3 on the metals, nitrides and oxides that meet in selective deposition, changing the surface"], "slab": "The slab was cut from the bulk crystal, with 4 atomic layers. The lowest 2 are held at the bulk's places. Here its cell has 64 Cu, Al, 3 C, 3 O and 9 H in all, on 0.88 nm², which makes 1.14 of the added species per nm².", "definition": "A binding energy is the energy that takes one electron out of that atom's core shell, with the other electrons relaxed and the nuclei held, as in the main line of an X-ray photoelectron spectrum (XPS). It counts from the Fermi level. For a shift from a gas, the clean face's work function is added. A shift is this line less the other, so that a positive one is a higher binding energy. Its initial-state part is the change in the depth of the shell's Kohn–Sham level without a hole, and its final-state part is the rest, which is negative where the hole is better screened. Satellites, multiplets and vibrations are left out.", "method": "Plane-wave PAW DFT in VASP 6.6.1, in r²SCAN, RPBE and PBEsol, all on that one structure, with a cutoff of 450 eV, real-space projectors, Gaussian smearing of 0.15 eV, a shifted 4×4 mesh, and the Coulomb kernel cut off across the vacuum. The PAW files are Cu, Al_GW, C, O and H. Each energy is the difference of two self-consistent total energies, with and without the hole (ΔSCF). The hole is spherical and has no spin, and the rest of the core is frozen. The runs have no spin. The electron goes to the Fermi level. Our own classical correction, for a charge and its mirror image with the calculated dipole, takes out the repulsion of the hole's periodic images. Charges are Bader's, from critic2, and count the hole's own. They're only a rough guide to a shift, since a hole makes its atom's basin swell, and the border between two atoms of one element moves easily. So a species' gain of Bader electrons overstates what the hole draws from the slab, most of all where its atom is bonded to the surface. A bond here is a distance within about 0.4 Å of the sum of two covalent radii.", "scale": "The calculation gives only differences, so each functional is made to match one measured line of each element, which no shift depends on: Al 2p3/2 at 72.7 eV from the Fermi level in aluminium (as given by Preobrajenski et al., 2021); O 1s at 539.9 eV in H2O gas (as given by Ozaki et al., 2016); C 1s at 290.84 eV in CH4 gas (as given by Wang and Chong, 2025); Cu 2p3/2 at 932.7 eV from the Fermi level in copper (as given by the X-Ray Data Booklet).", "known_errors": "Our lab check was on faces of metals, clean and with atoms or small molecules. r²SCAN missed 19 measured shifts of the substrate's own top atoms by 0.07 eV on average, or 20% of their mean size (RPBE by 0.06 eV and PBEsol by 0.06 eV), and by 0.1 at most, and had the right sign in 15 of the 15 of 0.2 eV or more. It missed 34 binding energies by 0.20 eV on average, or 0.05% (RPBE by 0.26 eV and PBEsol by 0.27 eV), and by 0.7 at most. In a change of those from one species or surface to another it missed by 0.29 eV, or 23% of the changes' mean size. That met our own marks. It had no case like this one, with such a species on this sort of substrate, so these values' errors may be larger. The scale of Al is set in a metallic crystal, and carries over to other materials less well. On such scales r²SCAN's binding energies of gases were off from measurements by -0.1 to +0.1 eV for Sn, -1.2 to -0.3 eV for Ti, -1.1 to -0.3 eV for Cr, +0.3 to +0.4 eV for Fe and +0.2 to +0.9 eV for Co (at most 0.3%), and no other element was tested. A distance between such a line and another element's has that error too, and shifts between like compounds should be surer. On the molecules by which we chose the PAW files, r²SCAN's shifts differed on average from those of all-electron PySCF, whose whole core relaxes, by 0.15 eV for Al (6%; 6 molecules; 0.09 eV in the final-state part alone), 0.03 eV for O (2%; 8 molecules; 0.05 eV in the final-state part alone), 0.05 eV for C (1%; 10 molecules; 0.03 eV in the final-state part alone) and 0.09 eV for Cu (16%; 3 molecules; 0.10 eV in the final-state part alone). In tests on Al, Cu or Ru, a line moved by 0.02 eV on average and 0.07 at most with the holes twice as far apart, at the same coverage (6 holes, in PBEsol); by 0.01 eV on average and 0.02 at most with a finer k-mesh (6 holes, in PBEsol); by 0.04 eV on average and 0.14 at most with a cutoff of 600 eV and exact projectors (6 holes, in r²SCAN). At the top of a tall species the holes' distance moved one by 0.11 eV. No thicker slab of a metal was tested. No shift of a surface species from a free molecule was checked against measurements, and such a one also has the error of the face's vacuum level. The lines are for this coverage, and include the field of the species in the other cells. In three PBEsol tests outside metals, a quarter of the coverage moved a line by 0.14 to 0.37 eV, or 14 to 27% of the species' change to the vacuum level. A line also depends on its structure: bonds 0.02 Å shorter moved one molecule's Hf 4f by 0.22 eV.", "substrate": {"about": "Its own lines are of a hole in a supercell of 64 atoms of the bulk crystal, at the slab's calculated lattice. The scales' crystals have lattices of their own, so even a pure metal's line can differ a little from the one that sets its scale.", "binding_energy_eV": {"Cu 2p3/2": {"r²SCAN": 932.8, "RPBE": 932.81, "PBEsol": 932.81}}, "clean_face's_work_function_eV": {"r²SCAN": 4.85, "RPBE": 4.61, "PBEsol": 4.92}, "work_function_with_the_species_in_r²SCAN_eV": 4.41}, "lines": [{"line": "Al 2p3/2", "atom": "Al1", "which_is": "Al in Al(OMe)3, bonded to 3 O, and to Cu of the surface", "atoms_like_it_with_itself": 1, "bond_lengths_ang": {"O": [1.7, 1.77, 1.77], "surface Cu": [2.46]}, "height_over_the_clean_face's_outermost_heavy_atom_ang": 2.2, "binding_energy_eV": {"r²SCAN": 72.93, "RPBE": 72.99, "PBEsol": 72.87}, "shifts": [{"from": "free Al(OMe)3's Al bonded to 3 O", "eV": {"r²SCAN": -2.47, "RPBE": -2.52, "PBEsol": -2.33}, "initial-state_part_in_r²SCAN_eV": 0.49, "final-state_part_in_r²SCAN_eV": -2.96}], "in_r²SCAN": {"bader_charge_without_and_with_the_hole_e": [2.37, 2.17], "species'_gain_of_bader_electrons_with_the_hole": 1.12, "correction_for_the_hole's_images_already_included_eV": -0.03}}, {"line": "O 1s", "atom": "O2", "which_is": "O in Al(OMe)3, bonded to C and Al, and to Cu of the surface", "atoms_like_it_with_itself": 2, "bond_lengths_ang": {"C": [1.42], "Al": [1.77], "surface Cu": [2.1]}, "height_over_the_clean_face's_outermost_heavy_atom_ang": 2.2, "binding_energy_eV": {"r²SCAN": 531.11, "RPBE": 531.11, "PBEsol": 531.21}, "shifts": [{"from": "free Al(OMe)3's O bonded to C and Al", "eV": {"r²SCAN": -1.62, "RPBE": -1.75, "PBEsol": -1.56}, "initial-state_part_in_r²SCAN_eV": 1.18, "final-state_part_in_r²SCAN_eV": -2.8}], "in_r²SCAN": {"bader_charge_without_and_with_the_hole_e": [-1.33, -0.8], "species'_gain_of_bader_electrons_with_the_hole": 0.44, "range_of_the_like_atoms'_initial-state_shifts_from_this_one_eV": [0.0, 0.06], "correction_for_the_hole's_images_already_included_eV": -0.05}}, {"line": "C 1s", "atom": "C3", "which_is": "C in Al(OMe)3, bonded to 3 H and O", "atoms_like_it_with_itself": 1, "bond_lengths_ang": {"H": [1.09, 1.1, 1.1], "O": [1.4]}, "height_over_the_clean_face's_outermost_heavy_atom_ang": 3.6, "binding_energy_eV": {"r²SCAN": 285.75, "RPBE": 285.76, "PBEsol": 285.63}, "shifts": [{"from": "free Al(OMe)3's C bonded to 3 H and O", "eV": {"r²SCAN": -1.6, "RPBE": -1.72, "PBEsol": -1.6}, "initial-state_part_in_r²SCAN_eV": 0.32, "final-state_part_in_r²SCAN_eV": -1.92}], "in_r²SCAN": {"bader_charge_without_and_with_the_hole_e": [0.58, -0.54], "species'_gain_of_bader_electrons_with_the_hole": 0.4, "correction_for_the_hole's_images_already_included_eV": -0.19}}, {"line": "C 1s", "atom": "C4", "which_is": "C in Al(OMe)3, bonded to 3 H and O", "atoms_like_it_with_itself": 2, "bond_lengths_ang": {"H": [1.09, 1.09, 1.1], "O": [1.42]}, "height_over_the_clean_face's_outermost_heavy_atom_ang": 3.0, "binding_energy_eV": {"r²SCAN": 285.76, "RPBE": 285.75, "PBEsol": 285.64}, "shifts": [{"from": "free Al(OMe)3's C bonded to 3 H and O", "eV": {"r²SCAN": -1.58, "RPBE": -1.73, "PBEsol": -1.59}, "initial-state_part_in_r²SCAN_eV": 0.72, "final-state_part_in_r²SCAN_eV": -2.3}], "in_r²SCAN": {"bader_charge_without_and_with_the_hole_e": [0.49, -0.61], "species'_gain_of_bader_electrons_with_the_hole": 0.42, "range_of_the_like_atoms'_initial-state_shifts_from_this_one_eV": [0.0, 0.05], "correction_for_the_hole's_images_already_included_eV": -0.09}}, {"line": "O 1s", "atom": "O5", "which_is": "O in Al(OMe)3, bonded to C and Al", "atoms_like_it_with_itself": 1, "bond_lengths_ang": {"C": [1.4], "Al": [1.7]}, "height_over_the_clean_face's_outermost_heavy_atom_ang": 3.4, "binding_energy_eV": {"r²SCAN": 530.82, "RPBE": 530.84, "PBEsol": 530.89}, "shifts": [{"from": "free Al(OMe)3's O bonded to C and Al", "eV": {"r²SCAN": -1.91, "RPBE": -2.02, "PBEsol": -1.88}, "initial-state_part_in_r²SCAN_eV": 0.21, "final-state_part_in_r²SCAN_eV": -2.12}], "in_r²SCAN": {"bader_charge_without_and_with_the_hole_e": [-1.38, -0.79], "species'_gain_of_bader_electrons_with_the_hole": 0.47, "correction_for_the_hole's_images_already_included_eV": -0.15}}, {"line": "Cu 2p3/2", "atom": "Cu6", "which_is": "surface Cu bonded to 9 Cu, and to O of the species", "atoms_like_it_with_itself": 2, "bond_lengths_ang": {"Cu": "2.51 to 2.59", "species O": [2.1]}, "height_over_the_clean_face's_outermost_heavy_atom_ang": 0.1, "binding_energy_eV": {"r²SCAN": 932.45, "RPBE": 932.46, "PBEsol": 932.46}, "shifts": [{"from": "the substrate's own line", "eV": {"r²SCAN": -0.36, "RPBE": -0.35, "PBEsol": -0.35}, "initial-state_part_in_r²SCAN_eV": -0.3, "final-state_part_in_r²SCAN_eV": -0.06}], "in_r²SCAN": {"bader_charge_without_and_with_the_hole_e": [0.16, 0.67], "range_of_the_like_atoms'_initial-state_shifts_from_this_one_eV": [0.0, 0.05], "correction_for_the_hole's_images_already_included_eV": 0.0}}, {"line": "Cu 2p3/2", "atom": "Cu7", "which_is": "surface Cu bonded to 9 Cu, and to Al of the species", "atoms_like_it_with_itself": 1, "bond_lengths_ang": {"Cu": "2.44 to 2.59", "species Al": [2.46]}, "height_over_the_clean_face's_outermost_heavy_atom_ang": -0.1, "binding_energy_eV": {"r²SCAN": 932.97, "RPBE": 932.98, "PBEsol": 932.97}, "shifts": [{"from": "the substrate's own line", "eV": {"r²SCAN": 0.17, "RPBE": 0.17, "PBEsol": 0.16}, "initial-state_part_in_r²SCAN_eV": 0.21, "final-state_part_in_r²SCAN_eV": -0.04}], "in_r²SCAN": {"bader_charge_without_and_with_the_hole_e": [-0.47, -0.03], "correction_for_the_hole's_images_already_included_eV": 0.0}}], "agreement_of_the_functionals": {"shifts_whose_sign_they_agree_on": 7, "shifts_whose_sign_they_disagree_on": 0, "their_mean_span": "0.12 eV, or 8% of the shifts' mean size"}, "clean_face's_top_atoms'_binding_energies_in_r²SCAN_eV": ["Cu bonded to 9 Cu, 0.0 Å deep: 932.48", "Cu bonded to 12 Cu, 2.0 Å deep: 932.77"], "structure": {"about": "In Å, with z along the outward normal. The atoms with lines are numbered, and the rest of the species and the slab's nearest atoms follow.", "cell_ang": [[10.07, 0.0, 0.0], [-5.035, 8.721, 0.0], [0.0, 0.0, 21.0]], "atoms": ["Al1 0.00 0.00 0.00", "O2 -0.32 1.74 0.04", "C3 1.87 -1.63 1.39", "C4 0.40 2.72 0.78", "O5 1.09 -0.48 1.21", "Cu6 -0.42 1.81 -2.05", "Cu7 0.87 -0.43 -2.26", "H 1.26 -2.53 1.52", "H 2.54 -1.80 0.54", "H 2.49 -1.51 2.29", "C -2.70 -0.39 0.81", "O -1.62 -0.72 -0.05", "H -2.92 0.68 0.77", "H -2.45 -0.66 1.84", "H -3.59 -0.95 0.50", "H -0.05 3.70 0.59", "H 1.45 2.76 0.48", "H 0.34 2.49 1.85", "Cu -1.72 -0.43 -2.10", "Cu -0.44 0.33 -4.17", "Cu 0.84 -1.87 -4.24", "Cu 2.10 0.32 -4.25", "Cu 2.09 -2.58 -2.17", "Cu 3.35 -0.40 -2.18", "Cu 0.84 3.98 -2.21", "Cu -0.40 -2.60 -2.19", "Cu 2.12 1.76 -2.20", "Cu -1.69 3.98 -2.20", "Cu -1.66 2.49 -4.18", "Cu -2.97 1.79 -2.20", "Cu 0.83 2.48 -4.19", "Cu 5.83 -0.41 -2.21", "Cu 2.08 6.11 -2.21", "Cu 3.35 -1.86 -4.22", "Cu 3.36 6.87 -4.20", "Cu 4.60 -2.58 -2.18", "Cu 3.35 3.95 -2.20", "Cu -0.42 4.67 -4.22"]}, "run_times": ["the ground state of a slab in VASP, in PBEsol and then RPBE and then r²SCAN (80 atoms): 2,477 s on 16 vCPUs (Intel Xeon).", "a core hole of a slab in VASP, in PBEsol and then RPBE and then r²SCAN, 7 runs (80 atoms): 1,375 to 1,999 s each on 16 vCPUs (AMD EPYC, Intel Xeon)."]}